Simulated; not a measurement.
{"formula": "La2NiAu", "space_group": "Pmc2_1", "property": "Mössbauer parameters", "of": {"nucleus": "197Au"}, "method": {"name": "r²SCAN", "program": "dft", "known_error": "Those of linear gold(I) were 11 to 38% too small, and those of square-planar gold(III) up to 1.9 mm/s off, most of all where the measured one is near zero."}, "notes": ["Spin–orbit coupling is left out, which can move the gradients at and beside Au. In our tests it moved some heavy elements' by next to nothing, and Bi's in Bi₂Se₃ by over half.", "The line was fitted to shifts from −1.47 to +2.45 mm/s, so one outside that range may be further off."], "caution": "The crystal's structure or ground state is in some doubt; see the notes after the results.", "structure": {"cell": {"a": 4.661, "b": 5.759, "c": 7.552}, "sites": [["La", "2a", 0, 0.1337, 0], ["La", "2b", 0.5, 0.3898, 0.3678], ["Ni", "2a", 0, 0.3865, 0.6388], ["Au", "2b", 0.5, 0.1131, 0.7172]], "relaxed_in": "r²SCAN", "starting_structure": "a calculated one from the Open Quantum Materials Database"}, "values": {"sites": {"Au": {"isomer_shift_mm_per_s": null, "quadrupole_splitting_mm_per_s": -2.54, "Vzz_1e21_V_per_m2": -22.2, "asymmetry": 0.72, "Vzz_axis": "along a"}}}, "ground_state": {"method": "r²SCAN", "program": "dft", "energy_above_hull_meV_per_atom": 33, "magnetic_order": "none"}, "notes_on_the_results": {"notes": ["The parameters are for atoms at rest. Velocities are for the γ ray of 77.3 keV. The splitting has the sign of eQVzz, for the ground level's tabulated quadrupole moment Q of +547 mb (Stone, IAEA, INDC(NDS)-0833, 2021).", "At Au the isomer shift comes out as +7.58 mm/s.", "By Löwdin's projections in the DFT code, Au's d orbitals hold 9.55 electrons, and dxy + dx²−y² − (dxz + dyz)/2 − dz² is 0.00, with z along the axis of Vzz. These counts move charge from anions to cations, so they compare only between sites with like neighbours, and to about 0.03 electron. A positive imbalance makes Vzz more positive, but uneven p orbitals, which aren't counted, often outweigh it.", "The isomer shift is against a source in Pt, from the density at the nucleus by a straight line that is fitted to the measured shifts of 12 sites. It misses those by nearly a fifth of their range, so the shift isn't given as a value.", "The remaining notes are on the crystal's structure and ground state.", "The crystal lies 33 meV per atom above another structure of this formula, one built by analogy with a form of La₂NiSb, in space group Pnma."]}, "run_times": {"this_property": ["r²SCAN single point with electric field gradients (8 atoms, 1,920 k-points): 46 s on 16 vCPUs (Intel Xeon).", "r²SCAN single point with electric field gradients on a coarser k-mesh as a check (8 atoms, 980 k-points): 2.1 min on 4 vCPUs (Intel Xeon).", "r²SCAN single point (8 atoms, 480 k-points): 77 s on 4 vCPUs (AMD EPYC).", "Together these used 26 vCPU-minutes."]}}